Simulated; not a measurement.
{"series": "Ions by the loss of X from Ge(hmds)X, in the gas", "what_changes": "the ligand X", "about": "These values are gathered from the members' own records, and the series may have further members that aren't given here. A pair of members is compared in the methods that have both. The methods disagree on it if two put it in opposite orders, each by more than any stated margin, and it's otherwise too close to tell if one is within that margin. Signs are counted likewise. A percentage is null where the mean size is within the margin. Agreement between methods doesn't show that they're right.", "quantities": [{"quantity": "the threshold at 0 K of dissociative attachment, with the electron on what is lost, in eV", "methods_and_checks": ["A threshold is the least energy that an electron has to bring for the parts at rest, with no barrier or resonance calculated, and a negative one means that the step gives out energy. Single points in PySCF, in a triple-zeta basis with diffuse functions (quadruple zeta for CCSD(T)), on ωB97X-D3(BJ) structures, with a shared spin–orbit shift and, unless the value is vertical, zero-point energy. A member may never have been made. Each ion has the lowest form that any start reached. Other isomers weren't searched for, and may lie lower. Thresholds of attachment aren't checked against measurements."], "members": [{"member": "e⁻ + GeF(hmds) → Ge(hmds) + F⁻ (X = F)", "ωB97M-V": 2.24, "PBE0-D3(BJ)": 2.17, "r²SCAN-D4": 2.25, "B2GP-PLYP-D3(BJ)": 2.18}, {"member": "e⁻ + Ge(hmds)2 → Ge(hmds) + hmds⁻ (X = hmds, bis(trimethylsilyl)amido)", "ωB97M-V": 1.0, "PBE0-D3(BJ)": 1.04, "r²SCAN-D4": 0.87, "B2GP-PLYP-D3(BJ)": 1.09}, {"member": "e⁻ + Ge(hmds)(OH) → Ge(hmds) + OH⁻ (X = OH, hydroxo)", "ωB97M-V": 2.67, "PBE0-D3(BJ)": 2.64, "r²SCAN-D4": 2.67, "B2GP-PLYP-D3(BJ)": 2.63}], "agreement": {"margin": 0.05, "all methods": {"on_each_member's_sign": {"agree": 3, "disagree": 0}, "on_each_pair's_order": {"agree": 3, "disagree": 0}}, "PBE0-D3(BJ) against ωB97M-V": {"on_each_member's_sign": {"agree": 3, "disagree": 0}, "on_each_pair's_order": {"agree": 3, "disagree": 0}, "mean_difference": -0.02, "mean_absolute_difference_as_percent_of_the_mean_size": 2.4, "mean_absolute_difference_in_changes_between_members_as_percent_of_their_mean_size": 6.6}, "r²SCAN-D4 against ωB97M-V": {"on_each_member's_sign": {"agree": 3, "disagree": 0}, "on_each_pair's_order": {"agree": 3, "disagree": 0}, "mean_difference": -0.04, "mean_absolute_difference_as_percent_of_the_mean_size": 2.4, "mean_absolute_difference_in_changes_between_members_as_percent_of_their_mean_size": 8.4}, "B2GP-PLYP-D3(BJ) against ωB97M-V": {"on_each_member's_sign": {"agree": 3, "disagree": 0}, "on_each_pair's_order": {"agree": 3, "disagree": 0}, "mean_difference": -0.00333, "mean_absolute_difference_as_percent_of_the_mean_size": 3.2, "mean_absolute_difference_in_changes_between_members_as_percent_of_their_mean_size": 9.0}}}, {"quantity": "the threshold at 0 K of dissociative ionisation, in eV", "methods_and_checks": ["A threshold is the least energy that an electron has to bring for the parts at rest, with no barrier or resonance calculated, and a negative one means that the step gives out energy. Single points in PySCF, in a triple-zeta basis with diffuse functions (quadruple zeta for CCSD(T)), on ωB97X-D3(BJ) structures, with a shared spin–orbit shift and, unless the value is vertical, zero-point energy. A member may never have been made. Each ion has the lowest form that any start reached. Other isomers weren't searched for, and may lie lower. The check that follows covers only the members that are marked as within it. On 16 measured thresholds of dissociative ionisation (of halomethanes, three hydrides and three carbonyls), ωB97M-V is off by a mean of 0.25 eV (2.1%), which passes the limit of 3% that was set beforehand, as do its trends."], "members": [{"member": "e⁻ + GeF(hmds) → Ge(hmds)⁺ + F + 2 e⁻ (X = F)", "ωB97M-V": 11.2, "PBE0-D3(BJ)": 11.05, "r²SCAN-D4": 11.26, "B2GP-PLYP-D3(BJ)": 11.17}, {"member": "e⁻ + Ge(hmds)2 → Ge(hmds)⁺ + hmds + 2 e⁻ (X = hmds, bis(trimethylsilyl)amido)", "ωB97M-V": 9.23, "PBE0-D3(BJ)": 9.13, "r²SCAN-D4": 9.04, "B2GP-PLYP-D3(BJ)": 9.35}, {"member": "e⁻ + Ge(hmds)(OH) → Ge(hmds)⁺ + OH + 2 e⁻ (X = OH, hydroxo)", "ωB97M-V": 10.0, "PBE0-D3(BJ)": 9.88, "r²SCAN-D4": 10.0, "B2GP-PLYP-D3(BJ)": 10.0}], "agreement": {"margin": 0.05, "all methods": {"on_each_member's_sign": {"agree": 3, "disagree": 0}, "on_each_pair's_order": {"agree": 3, "disagree": 0}}, "PBE0-D3(BJ) against ωB97M-V": {"on_each_member's_sign": {"agree": 3, "disagree": 0}, "on_each_pair's_order": {"agree": 3, "disagree": 0}, "mean_difference": -0.123, "mean_absolute_difference_as_percent_of_the_mean_size": 1.2, "mean_absolute_difference_in_changes_between_members_as_percent_of_their_mean_size": 2.5}, "r²SCAN-D4 against ωB97M-V": {"on_each_member's_sign": {"agree": 3, "disagree": 0}, "on_each_pair's_order": {"agree": 3, "disagree": 0}, "mean_difference": -0.0433, "mean_absolute_difference_as_percent_of_the_mean_size": 0.8, "mean_absolute_difference_in_changes_between_members_as_percent_of_their_mean_size": 12.7}, "B2GP-PLYP-D3(BJ) against ωB97M-V": {"on_each_member's_sign": {"agree": 3, "disagree": 0}, "on_each_pair's_order": {"agree": 3, "disagree": 0}, "mean_difference": 0.03, "mean_absolute_difference_as_percent_of_the_mean_size": 0.5, "mean_absolute_difference_in_changes_between_members_as_percent_of_their_mean_size": 7.6}}}, {"quantity": "the threshold at 0 K of dissociative attachment, with the electron on what remains, in eV", "methods_and_checks": ["A threshold is the least energy that an electron has to bring for the parts at rest, with no barrier or resonance calculated, and a negative one means that the step gives out energy. Single points in PySCF, in a triple-zeta basis with diffuse functions (quadruple zeta for CCSD(T)), on ωB97X-D3(BJ) structures, with a shared spin–orbit shift and, unless the value is vertical, zero-point energy. A member may never have been made. Each ion has the lowest form that any start reached. Other isomers weren't searched for, and may lie lower. Thresholds of attachment aren't checked against measurements."], "members": [{"member": "e⁻ + GeF(hmds) → Ge(hmds)⁻ + F (X = F)", "ωB97M-V": 4.79, "PBE0-D3(BJ)": 4.52, "r²SCAN-D4": 4.58, "B2GP-PLYP-D3(BJ)": 4.75}, {"member": "e⁻ + Ge(hmds)2 → Ge(hmds)⁻ + hmds (X = hmds, bis(trimethylsilyl)amido)", "ωB97M-V": 2.82, "PBE0-D3(BJ)": 2.61, "r²SCAN-D4": 2.36, "B2GP-PLYP-D3(BJ)": 2.94}, {"member": "e⁻ + Ge(hmds)(OH) → Ge(hmds)⁻ + OH (X = OH, hydroxo)", "ωB97M-V": 3.59, "PBE0-D3(BJ)": 3.35, "r²SCAN-D4": 3.32, "B2GP-PLYP-D3(BJ)": 3.59}], "agreement": {"margin": 0.05, "all methods": {"on_each_member's_sign": {"agree": 3, "disagree": 0}, "on_each_pair's_order": {"agree": 3, "disagree": 0}}, "PBE0-D3(BJ) against ωB97M-V": {"on_each_member's_sign": {"agree": 3, "disagree": 0}, "on_each_pair's_order": {"agree": 3, "disagree": 0}, "mean_difference": -0.24, "mean_absolute_difference_as_percent_of_the_mean_size": 6.4, "mean_absolute_difference_in_changes_between_members_as_percent_of_their_mean_size": 3.0}, "r²SCAN-D4 against ωB97M-V": {"on_each_member's_sign": {"agree": 3, "disagree": 0}, "on_each_pair's_order": {"agree": 3, "disagree": 0}, "mean_difference": -0.313, "mean_absolute_difference_as_percent_of_the_mean_size": 8.4, "mean_absolute_difference_in_changes_between_members_as_percent_of_their_mean_size": 12.7}, "B2GP-PLYP-D3(BJ) against ωB97M-V": {"on_each_member's_sign": {"agree": 3, "disagree": 0}, "on_each_pair's_order": {"agree": 3, "disagree": 0}, "mean_difference": 0.0267, "mean_absolute_difference_as_percent_of_the_mean_size": 1.4, "mean_absolute_difference_in_changes_between_members_as_percent_of_their_mean_size": 8.1}}}]}